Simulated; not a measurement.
{"formula": "Y2H2IBr3", "space_group": "P3m1", "property": "band gap", "method": {"name": "HSE06, without phonons or spin–orbit coupling, but for the values that name the coupling", "program": "dft"}, "notes": ["HSE06's band edges were sought on its k-mesh, at points where the ground state's bands lie at or near their edges, and where its own levels pointed to a narrower gap. So a place that symmetry doesn't fix is usually taken from those bands, and is only rough.", "The change that spin–orbit coupling makes to the gap is from HSE06 made self-consistent with it.", "Coordinates of k are in the reciprocal axes of the conventional cell."], "structure": {"cell": {"a": 3.862, "c": 14.352}, "sites": [["Y", "1a", 0, 0, 0], ["Y", "1a", 0, 0, 0.4835], ["H", "1b", "1/3", "2/3", 0.4837], ["H", "1c", "2/3", "1/3", 0.9975], ["I", "1b", "1/3", "2/3", 0.8497], ["Br", "1b", "1/3", "2/3", 0.1314], ["Br", "1c", "2/3", "1/3", 0.3516], ["Br", "1c", "2/3", "1/3", 0.6158]], "relaxed_in": "r²SCAN+rVV10", "starting_structure": "a calculated one from the Open Quantum Materials Database"}, "values": {"band_gap_eV": 4.07, "gap_type": "indirect", "valence_top_at": "Γ", "conduction_bottom_at": "near k = (0.17, 0, 0)", "least_direct_gap_eV": 4.11, "least_direct_gap_at": "Γ", "band_gap_with_spin_orbit_eV": 3.72, "least_direct_gap_with_spin_orbit_eV": 3.76}, "ground_state": {"method": "r²SCAN+rVV10", "program": "dft", "energy_above_hull_meV_per_atom": 6, "band_gap_eV": 3.54, "band_gap_with_spin_orbit_eV": 3.21, "magnetic_order": "none"}, "notes_on_the_results": {"on_the_method": {"known_error": "In our tests on ten ionic halides to which it gave 4 to 6 eV, HSE06 was 1.1 to 2.6 eV narrower than the measured band gap."}}, "run_times": {"this_property": ["HSE06 single point with band energies, 2 runs (8 atoms, 36 k-points, bands at 2 k-points): 13 to 14 s each on 16 vCPUs (Intel Xeon).", "HSE06+SOC single point with band energies (8 atoms, 36 k-points, bands at 2 k-points): 2.5 min on 16 vCPUs (Intel Xeon).", "Together these used 48 vCPU-minutes."]}}